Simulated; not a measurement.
{"formula": "YAgO3", "space_group": "Pbcm", "property": "band gap", "method": {"name": "HSE06, without phonons or spin–orbit coupling, but for the values that name the coupling", "program": "dft", "known_error": "In our one test on a compound with trivalent Cu, Ag or Au, the mixed-valent AgO, HSE06's gap was a few tenths of an eV narrower than the measured one, though it often overstates other metals' gaps between d levels."}, "notes": ["If this gap lies between the filled and the empty d levels of Ag, excitations within that shell can absorb light far below it.", "HSE06's band edges were sought on its k-mesh, at points where the ground state's bands lie at or near their edges, and where its own levels pointed to a narrower gap. So a place that symmetry doesn't fix is usually taken from those bands, and is only rough.", "Coordinates of k are in the reciprocal axes of the conventional cell."], "structure": {"cell": {"a": 3.755, "b": 12.71, "c": 5.528}, "sites": [["Y", "4d", 0.2403, 0.0769, 0.25], ["Ag", "4d", 0.434, 0.8282, 0.25], ["O", "4c", 0.2935, 0.25, 0], ["O", "8e", 0.2444, 0.576, 0.5007]], "relaxed_in": "r²SCAN", "starting_structure": "a guess, made by putting other elements into a known structure and scaling its cell"}, "values": {"band_gap_eV": 2.99, "gap_type": "direct", "valence_top_at": "near k = (0, 0, 0.38)", "conduction_bottom_at": "near k = (0, 0, 0.38)", "least_direct_gap_eV": 2.99, "band_gap_with_spin_orbit_eV": 2.99}, "ground_state": {"method": "r²SCAN", "program": "dft", "energy_above_hull_meV_per_atom": 29, "band_gap_eV": 1.8, "magnetic_order": "none"}, "notes_on_the_results": {"notes": ["Spin–orbit coupling doesn't change the gap in r²SCAN on this structure, and so is taken not to change HSE06's.", "In hindsight, the test on AgO probably shows no error of HSE06's."]}, "run_times": {"this_property": ["HSE06 single point with band energies (20 atoms, 32 k-points, bands at 6 k-points): 27 s on 16 vCPUs (AMD EPYC).", "r²SCAN+SOC single point with band energies (20 atoms, 32 k-points, with a search for the band edges over many further k-points): 17 s on 16 vCPUs (AMD EPYC).", "Together these used 12 vCPU-minutes.", "Of these, the runs added for a study of the band edges with spin–orbit coupling (methods run: r²SCAN+SOC) used 4.5 vCPU-minutes.", "A calculation may also rest on runs that weren't added for it."]}}